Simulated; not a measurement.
{"formula": "RbSm(CO3)2", "space_group": "C2/c", "property": "lattice thermal conductivity", "of": {"temperature_K": 300}, "method": {"name": "the phonons' Boltzmann equation with three-phonon, four-phonon and isotope scattering, and wave-like tunnelling between branches, on forces from r²SCAN", "program": "Our DFT code, phono3py 4.13 and FourPhonon 1.3, with our own scripts for the force constants", "known_error": "In our tests near 300 K, some in PBEsol, crystals that were too anharmonic for this method or had imaginary modes came out at 0.3 to 4 times the measured value."}, "notes": ["The crystal is taken as perfectly ordered, and any mixing of its elements on one kind of site, as in a solid solution, would usually lower the conductivity, and greatly if their masses differ widely.", "An element's sites are numbered in the order in which the structure lists them.", "Wavevectors q are in the reciprocal axes of the conventional cell.", "Our tests of these vibrations against measurement had no crystal with a partly filled 4f shell in the core.", "The remaining notes are on the crystal's structure and ground state.", "Sm is calculated as trivalent, with its 4f electrons held in the core, so their moment and levels are left out. Its PAW file is pslibrary's, regenerated with an added f projector that was set by agreement with VASP.", "Sm's empty 4f level may really lie below the conduction band, and narrow the gap.", "The gap in r²SCAN is usually too narrow, unless a real 4f level lies inside it."], "caution": "Some of these results are doubtful; see the notes after them.", "structure": {"cell": {"a": 8.803, "b": 9.589, "c": 7.154, "beta": 111.08}, "sites": [["Rb", "4e", 0, 0.1159, 0.25], ["Sm", "4e", 0, 0.5982, 0.25], ["C", "8f", 0.2279, 0.3786, 0.2531], ["O", "8f", 0.0865, 0.3829, 0.107], ["O", "8f", 0.1738, 0.2212, 0.73], ["O", "8f", 0.2407, 0.0212, 0.6198]], "relaxed_in": "r²SCAN", "starting_structure": "a calculated one from the Materials Project"}, "values": {"conductivity_W_per_m_K": null}, "ground_state": {"method": "r²SCAN", "program": "our DFT code", "energy_above_hull_meV_per_atom": 0, "magnetic_order_without_4f_moments": "none"}, "notes_on_the_results": {"notes": ["The conductivity isn't settled, since the calculation gives its phonons a mean width of 10.9% of their frequencies, which is too wide for the method, whose limit is 8%. That width may be the method's error, since the crystal has stiff bonds, with phonons up to 1622 cm⁻¹, and where such bonds swing, as in a molecular ion, this method can overstate four-phonon scattering. Without four-phonon scattering, whose calculated rates are unsure once they are so high, the mean width would be 3.6%. The fitted force constants give no imaginary phonon.", "The solution itself came to 0.80 W/(m K), as a mean over directions. That and the figures below may be far off, and count as no values. In our tests, crystals that were too anharmonic mostly came out at 0.4 to 0.9 times their measured conductivities, but CuI at 4 times. The force constants were fitted to the forces in 70 randomly displaced supercells, with Born charges found by perturbation theory in our DFT code with r²SCAN.", "By direction, the solution came to 0.77 W/(m K) along a, 0.86 along b and 0.74 along c, and its principal values are 0.73, 0.80 and 0.86. The lowest lies 17° from c.", "The heat capacity is 1.93 MJ/(m³ K). In displacements as large as classical thermal motion's, the cubic forces are 13% of the harmonic ones. The strongest bonds set that figure, which says little of a loosely held atom. Over all the modes, most of which carry little heat, the phonons' widths are on average 10.9% of their frequencies, and would be 3.6% without four-phonon scattering. Four-phonon collisions make 56% of the scattering of those that carry the heat.", "Half of the heat is carried by phonons below 40 cm⁻¹, and nine tenths below 219, in a spectrum that reaches 1622 and whose widest gap runs from 353 to 659. Half is carried by free paths of over 5.2 nm, in modes that hold 0.70% of the heat capacity. Half is carried by phonons that are faster than 2.3 km/s, and half by those that live longer than 2.0 ps. These medians follow whichever modes still carry the heat, so more scattering can raise them.", "By frequency, in steps of 50 cm⁻¹ from zero, the shares of the heat are 61, 18, 8, 2, 2, 3 and 3%, with 3% above 350. By branch, counted from the lowest at each wavevector, the first 6 carry 20, 36, 11, 3, 2 and 2%, and the other 54 together 26%.", "These are the 8 modes with the largest shares of the heat on this mesh of 350 wavevectors, each with its number of equivalent wavevectors, its frequency, speed and lifetime, and their joint share: branch 2 at q = (0, 0, 1/7), ×2, 16 cm⁻¹, 2.3 km/s, 46 ps, 7.9%; branch 2 at q = (1/5, 1/5, −1/7), ×4, 26 cm⁻¹, 2.5 km/s, 9.7 ps, 3.8%; branch 2 at q = (0, 1/5, 1/7), ×4, 33 cm⁻¹, 3.6 km/s, 4.3 ps, 3.2%; branch 2 at q = (0, 1/5, 0), ×2, 28 cm⁻¹, 3.8 km/s, 6.4 ps, 3.1%; branch 2 at q = (1/5, 1/5, 0), ×4, 27 cm⁻¹, 2.8 km/s, 5.7 ps, 2.7%; branch 3 at q = (0, 0, 1/7), ×2, 30 cm⁻¹, 3.9 km/s, 4.8 ps, 2.3%; branch 3 at q = (0, 1/5, 0), ×2, 36 cm⁻¹, 4.9 km/s, 2.3 ps, 1.9%; branch 2 at q = (1/5, 2/5, −1/7), ×4, 40 cm⁻¹, 3.9 km/s, 2.6 ps, 1.8%. The modes nearest Γ also stand for the longer waves that the mesh misses, so their shares, and those of the lowest frequencies, depend on the mesh. The four-phonon rates are sampled at random, so the lifetime and share of a mode that is scattered mostly that way can be far off.", "It would be 94% higher without four-phonon scattering, the same with one isotope of each element, and the same by relaxation times, which treat every collision as resisting the flow. Tunnelling between modes gives 45% of it, or 0.36 W/(m K), which is left out of the shares of the heat above. Our own correction for the longest sound waves, which phono3py's mesh samples poorly, gives 9% of the conductivity. In grains of 100 nm, whose walls scatter every phonon, it is 0.75 W/(m K), or 94% as much. That includes 0.36 W/(m K) of tunnelling, which was calculated again with the walls' scattering added to the modes' widths. Of the heat in those grains, tunnelling aside, half is carried below 43 cm⁻¹ and nine tenths below 242, and the lowest three branches carry 63%. With tunnelling, the conductivity within such a grain is 0.74 W/(m K) along a, 0.83 along b and 0.64 along c. Tunnelling isn't calculated again for the mean values without four-phonon scattering and with one isotope of each element, but is held at 0.36 W/(m K).", "By the fitted force constants, the lowest optical mode at Γ is 60 cm⁻¹, moving the atoms mostly along a, with 48% of its kinetic energy on Rb, 32% on Sm and 17% on O (12% on O3); and the lowest mode of the waves that double the cell, at q = (1/2, 1/2, 0), is 32 cm⁻¹, with 58% of its kinetic energy on Sm, 26% on O and 11% on Rb. Under 40 cm⁻¹ the fit can be off by tens of cm⁻¹, and can hide a weak instability. A mode can be low because its atoms are heavy, so these shares needn't show which atom is held most loosely.", "At 300 K its phonons are strongly damped. Heat then also shifts their frequencies, which is left out, and can change the value by a third or more. The widths and the four-phonon share may be too high, and the conductivity too low, since the crystal has stiff bonds, with phonons up to 1622 cm⁻¹, and where such bonds swing, as in a molecular ion, this method can overstate four-phonon scattering. The 4f levels of Sm, which scatter phonons and hold heat in a real crystal, are left out.", "A separate calculation of its harmonic spectrum, by frozen waves, found no imaginary mode at its own wavevectors."]}, "run_times": {"this_property": ["Drawing of randomly displaced supercells: 2 s on 4 vCPUs (Intel Xeon).", "Our DFT code, r²SCAN single point, 62 runs: from 7 s (100 atoms, 2 k-points) to 21 s (100 atoms, 2×2×2 k-mesh) on 16 vCPUs (AMD EPYC), summing to 12 min.", "Our DFT code, r²SCAN single point, 12 runs (60 atoms, 4 k-points): 12 to 16 s each on 4 vCPUs (AMD EPYC), summing to 2.7 min.", "Our DFT code, r²SCAN DFPT permittivity and Born charges with their ground state (20 atoms, 45 k-points): 89 s on 16 vCPUs (AMD EPYC).", "phono3py and FourPhonon, phonon Boltzmann transport with three-phonon scattering and randomly sampled four-phonon processes, after a fit of force constants to given forces (20 atoms, 350 three-phonon q-points): 5.1 min on 16 vCPUs (Intel Xeon).", "Together these used 5.1 vCPU-hours."]}}